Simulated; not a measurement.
{"formula": "KNa2PuCl6", "space_group": "R3", "property": "magnetic ground state among collinear orders", "method": {"name": "r²SCAN+rVV10", "program": "dft", "known_error": "On compounds of Ce, Yb and the actinides in our tests, it told rightly whether a magnet has a net moment or is an antiferromagnet in 29 of 41, and gave moments to 30 of 43 that have no magnetic order."}, "notes": ["The moments are spins alone, and a site's is that within a sphere whose radius is about 0.4 of its atom's shortest bond.", "The values with spin–orbit coupling rest on a further run, with no atom moved and the spins started along c. All the others leave it out. A small change in an actinide's spin doesn't show that the coupling matters little.", "A partly filled 5f shell has several states in r²SCAN, and a calculation can end in one that is up to 0.1 eV per atom above the lowest, with another gap and another ranking of the magnetic orders.", "The moments on plutonium are the spins alone, without the orbital moment, which opposes the spin and is usually as large or larger. The real moments on plutonium, and their order, may be quite different, or they may vanish. With five 5f electrons plutonium's real moment is about 1 μB at most, and with six it is zero, so a larger spin here doesn't mean a larger real moment.", "r²SCAN puts the filled 5f levels of plutonium too high and the empty ones too low, so the real gap may be much wider than r²SCAN's, as it was by 1.5 to 2 eV in our tests of three dioxides.", "With spin–orbit coupling a gap in r²SCAN+rVV10 is usually too narrow, so it needn't be nearer the real one than the gap without."], "caution": "Some of these results are doubtful; see the notes after them.", "values": {"magnetic_order": "ferromagnetic", "kind_of_order_is_decided_in_this_method": false, "net_moment_μB_per_formula_unit": 5.0, "magnetisation_T": 0.21, "site_moments_μB": {"Pu": 4.71}, "with_spin_orbit": {"sizes_of_spin_moments_μB": {"Pu": 4.55}, "net_spin_moment_μB_per_formula_unit": 4.85}, "without_it_on_the_same_k_points": {"sizes_of_spin_moments_μB": {"Pu": 4.71}, "net_spin_moment_μB_per_formula_unit": 5.0}, "list_of_orders_from_another_structure_or_filling": [{"order": "spins opposed in 2/3 of the Pu–Pu pairs at 7.07 Å and 1/3 at 7.67 Å", "energy_meV_per_magnetic_atom": -32}, {"order": "spins opposed in 2/3 of the Pu–Pu pairs at 7.07 Å and half at 7.67 Å", "energy_meV_per_magnetic_atom": -29}, {"order": "spins opposed in 2/3 of the Pu–Pu pairs at 7.07 Å and 2/3 at 7.67 Å", "energy_meV_per_magnetic_atom": -26}, {"order": "parallel spins", "energy_meV_per_magnetic_atom": 0}]}, "structure": {"cell": {"a": 7.122, "c": 19.148}, "sites": [["K", "3a", 0, 0, 0], ["Na", "3a", 0, 0, 0.2025], ["Na", "3a", 0, 0, 0.7144], ["Pu", "3a", 0, 0, 0.5169], ["Cl", "9b", 0.0106, 0.3472, 0.7819], ["Cl", "9b", 0.0732, 0.7183, 0.2773]], "relaxed_in": "r²SCAN+rVV10", "starting_structure": "a calculated one from the Alexandria database"}, "ground_state": {"method": "r²SCAN+rVV10", "program": "dft", "energy_above_hull_meV_per_atom": 50}, "notes_on_the_results": {"notes": ["By their coarse meshes of k-points, the list's energies can be several meV off.", "The magnetic order is undecided, since the lowest states are too close to rank with confidence. One of them has opposed spins and no net moment, and the values are for another.", "This is the lowest state found from five collinear starts. The list's distances and energies, per Pu, are from rougher runs with fewer k-points, on the structure to which parallel spins first relaxed. With the two compared states relaxed and with the full k-points, the best other state lies 0.1 meV per Pu higher. The list leaves out further states, from 0.0 up.", "Parallel spins gain 46 meV per Pu by a distortion that changes the crystal's symmetry, to which an opposed order led, and the comparison allows for that. Much of that gain may come from another filling of the f orbitals, and not from the atoms' moves.", "A distortion to a lower symmetry strains the crystal by up to 0.3% and shifts atoms by up to 0.04 Å, which is averaged out in the structure that is given. Before that averaging, Pu has 6 Cl (1 at 2.72, 3 at 2.73 and 2 at 2.75 Å).", "The list is from before parallel spins gained 46 meV per Pu, so its differences hold much of that gain, and aren't couplings of the spins."]}}